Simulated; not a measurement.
{"series": "Core levels after a step on hydroxylated monoclinic ZrO₂(-111), with 4.5 bridging OH per nm²: first a precursor of Zr binds at O–H and loses NMe₂ as HNMe₂; and in this step the grafted group loses NMe₂ as HNMe₂ to another O–H", "what_changes": "the rest of the precursor", "about": "These values are gathered from the members' own records, and the series may have further members that aren't given here. A pair of members is compared in the methods that have both. The methods disagree on it if two put it in opposite orders, each by more than any stated margin, and it's otherwise too close to tell if one is within that margin. Signs are counted likewise. A percentage is null where the mean size is within the margin. Agreement between methods doesn't show that they're right.", "quantities": [{"quantity": "Zr 3d5/2 binding energy from the clean face's vacuum level, in eV", "methods_and_checks": ["Plane-wave PAW DFT in VASP 6.6.1, as the difference of total energies with and without a core hole, corrected on a surface for the hole's periodic images. Each functional takes the same structure, which r²SCAN+rVV10 in our DFT code relaxed, mostly from a learned potential's proposal. Each element's binding energies are tied to one measured line, so the functionals' agreement on their size shows little, and it's their changes between members that test them. The runs have a frozen core, and on our test molecules r²SCAN's 2p shifts of Al, Si, P and S were on average 6 to 7% larger than all-electron PySCF's, by up to 0.6 eV, and some metals' were off by as large a share or more. A small shift whose initial- and final-state parts nearly cancel can be off by a larger one. A member with unlike atoms of an element gives the sort that its note names. Unless the quantity names an element, that atom can be of another element from one member to the next, as the one that binds comes first. Outside metals each face has its own zero, its vacuum level, so a change of binding energy between faces includes that of their potentials, and spectra wouldn't show it as it stands. Members can differ in their site and coverage, and their own records have the known errors."], "members": [{"member": "Zr(NMe₂)₄", "note": "3d5/2 of Zr in C4H12N2Zr, bonded to 2 N, and to 3 O of the surface; its own record has a doubt; its sort is unchecked against measurements", "r²SCAN": 185.18, "HSE06": 185.16, "PBEsol": 184.91}, {"member": "ZrCp(NMe₂)₃", "note": "3d5/2 of Zr in C7H11NZr, bonded to N and 5 C, and to 3 O of the surface; its sort is unchecked against measurements", "r²SCAN": 185.58, "HSE06": 185.52, "PBEsol": 185.33}], "agreement": {"margin": 0.1, "all methods": {"on_each_member's_sign": {"agree": 2, "disagree": 0}, "on_each_pair's_order": {"agree": 1, "disagree": 0}}, "HSE06 against r²SCAN": {"on_each_member's_sign": {"agree": 2, "disagree": 0}, "on_each_pair's_order": {"agree": 1, "disagree": 0}, "mean_difference": -0.04, "mean_absolute_difference_as_percent_of_the_mean_size": 0.0, "mean_absolute_difference_in_changes_between_members_as_percent_of_their_mean_size": 10.0}, "PBEsol against r²SCAN": {"on_each_member's_sign": {"agree": 2, "disagree": 0}, "on_each_pair's_order": {"agree": 1, "disagree": 0}, "mean_difference": -0.26, "mean_absolute_difference_as_percent_of_the_mean_size": 0.1, "mean_absolute_difference_in_changes_between_members_as_percent_of_their_mean_size": 5.0}}}, {"quantity": "N 1s binding energy from the clean face's vacuum level, in eV", "methods_and_checks": ["Plane-wave PAW DFT in VASP 6.6.1, as the difference of total energies with and without a core hole, corrected on a surface for the hole's periodic images. Each functional takes the same structure, which r²SCAN+rVV10 in our DFT code relaxed, mostly from a learned potential's proposal. Each element's binding energies are tied to one measured line, so the functionals' agreement on their size shows little, and it's their changes between members that test them. The runs have a frozen core, and on our test molecules r²SCAN's 2p shifts of Al, Si, P and S were on average 6 to 7% larger than all-electron PySCF's, by up to 0.6 eV, and some metals' were off by as large a share or more. A small shift whose initial- and final-state parts nearly cancel can be off by a larger one. A member with unlike atoms of an element gives the sort that its note names. Unless the quantity names an element, that atom can be of another element from one member to the next, as the one that binds comes first. Outside metals each face has its own zero, its vacuum level, so a change of binding energy between faces includes that of their potentials, and spectra wouldn't show it as it stands. Members can differ in their site and coverage, and their own records have the known errors."], "members": [{"member": "Zr(NMe₂)₄", "note": "1s of N in C4H12N2Zr, bonded to 2 C and Zr, and to Zr of the surface; its own record has a doubt; its sort is unchecked against measurements", "r²SCAN": 402.17, "HSE06": 402.25, "PBEsol": 402.37}, {"member": "ZrCp(NMe₂)₃", "note": "1s of N in C7H11NZr, bonded to 2 C and Zr, and to Zr of the surface; its sort is unchecked against measurements", "r²SCAN": 402.55, "HSE06": 402.63, "PBEsol": 402.75}], "agreement": {"margin": 0.1, "all methods": {"on_each_member's_sign": {"agree": 2, "disagree": 0}, "on_each_pair's_order": {"agree": 1, "disagree": 0}}, "HSE06 against r²SCAN": {"on_each_member's_sign": {"agree": 2, "disagree": 0}, "on_each_pair's_order": {"agree": 1, "disagree": 0}, "mean_difference": 0.08, "mean_absolute_difference_as_percent_of_the_mean_size": 0.0, "mean_absolute_difference_in_changes_between_members_as_percent_of_their_mean_size": 0.0}, "PBEsol against r²SCAN": {"on_each_member's_sign": {"agree": 2, "disagree": 0}, "on_each_pair's_order": {"agree": 1, "disagree": 0}, "mean_difference": 0.2, "mean_absolute_difference_as_percent_of_the_mean_size": 0.0, "mean_absolute_difference_in_changes_between_members_as_percent_of_their_mean_size": 0.0}}}, {"quantity": "C 1s binding energy from the clean face's vacuum level, in eV", "methods_and_checks": ["Plane-wave PAW DFT in VASP 6.6.1, as the difference of total energies with and without a core hole, corrected on a surface for the hole's periodic images. Each functional takes the same structure, which r²SCAN+rVV10 in our DFT code relaxed, mostly from a learned potential's proposal. Each element's binding energies are tied to one measured line, so the functionals' agreement on their size shows little, and it's their changes between members that test them. The runs have a frozen core, and on our test molecules r²SCAN's 2p shifts of Al, Si, P and S were on average 6 to 7% larger than all-electron PySCF's, by up to 0.6 eV, and some metals' were off by as large a share or more. A small shift whose initial- and final-state parts nearly cancel can be off by a larger one. A member with unlike atoms of an element gives the sort that its note names. Unless the quantity names an element, that atom can be of another element from one member to the next, as the one that binds comes first. Outside metals each face has its own zero, its vacuum level, so a change of binding energy between faces includes that of their potentials, and spectra wouldn't show it as it stands. Members can differ in their site and coverage, and their own records have the known errors."], "members": [{"member": "Zr(NMe₂)₄", "note": "1s of C in C4H12N2Zr, bonded to 3 H and N; its own record has a doubt; its sort is unchecked against measurements", "r²SCAN": 289.85, "HSE06": 289.87, "PBEsol": 289.81}, {"member": "ZrCp(NMe₂)₃", "note": "1s of C in C7H11NZr, bonded to 3 H and N; its sort is unchecked against measurements", "r²SCAN": 289.91, "HSE06": 289.94, "PBEsol": 289.88}], "agreement": {"margin": 0.1, "all methods": {"on_each_member's_sign": {"agree": 2, "disagree": 0}, "on_each_pair's_order": {"agree": 0, "disagree": 0, "too_close_to_tell": 1}}, "HSE06 against r²SCAN": {"on_each_member's_sign": {"agree": 2, "disagree": 0}, "on_each_pair's_order": {"agree": 0, "disagree": 0, "too_close_to_tell": 1}, "mean_difference": 0.025, "mean_absolute_difference_as_percent_of_the_mean_size": 0.0, "mean_absolute_difference_in_changes_between_members_as_percent_of_their_mean_size": null}, "PBEsol against r²SCAN": {"on_each_member's_sign": {"agree": 2, "disagree": 0}, "on_each_pair's_order": {"agree": 0, "disagree": 0, "too_close_to_tell": 1}, "mean_difference": -0.035, "mean_absolute_difference_as_percent_of_the_mean_size": 0.0, "mean_absolute_difference_in_changes_between_members_as_percent_of_their_mean_size": null}}}, {"quantity": "shift from the substrate's own line, of a surface atom that the species has changed, in eV", "methods_and_checks": ["Plane-wave PAW DFT in VASP 6.6.1, as the difference of total energies with and without a core hole, corrected on a surface for the hole's periodic images. Each functional takes the same structure, which r²SCAN+rVV10 in our DFT code relaxed, mostly from a learned potential's proposal. Each element's binding energies are tied to one measured line, so the functionals' agreement on their size shows little, and it's their changes between members that test them. The runs have a frozen core, and on our test molecules r²SCAN's 2p shifts of Al, Si, P and S were on average 6 to 7% larger than all-electron PySCF's, by up to 0.6 eV, and some metals' were off by as large a share or more. A small shift whose initial- and final-state parts nearly cancel can be off by a larger one. A member with unlike atoms of an element gives the sort that its note names. Unless the quantity names an element, that atom can be of another element from one member to the next, as the one that binds comes first. Outside metals each face has its own zero, its vacuum level, so a change of binding energy between faces includes that of their potentials, and spectra wouldn't show it as it stands. Members can differ in their site and coverage, and their own records have the known errors."], "members": [{"member": "Zr(NMe₂)₄", "note": "1s of surface O bonded to Zr, and to Zr of the species; its own record has a doubt; its sort is unchecked against measurements", "r²SCAN": -0.93, "HSE06": -0.97, "PBEsol": -0.92}, {"member": "ZrCp(NMe₂)₃", "note": "3d5/2 of surface Zr bonded to 6 O, and to N of the species; its sort is unchecked against measurements", "r²SCAN": -0.02, "HSE06": -0.03, "PBEsol": -0.01}], "agreement": {"margin": 0.1, "all methods": {"on_each_member's_sign": {"agree": 1, "disagree": 0, "too_close_to_tell": 1}, "on_each_pair's_order": {"agree": 1, "disagree": 0}}, "HSE06 against r²SCAN": {"on_each_member's_sign": {"agree": 1, "disagree": 0, "too_close_to_tell": 1}, "on_each_pair's_order": {"agree": 1, "disagree": 0}, "mean_difference": -0.025, "mean_absolute_difference_as_percent_of_the_mean_size": 5.3, "mean_absolute_difference_in_changes_between_members_as_percent_of_their_mean_size": 3.3}, "PBEsol against r²SCAN": {"on_each_member's_sign": {"agree": 1, "disagree": 0, "too_close_to_tell": 1}, "on_each_pair's_order": {"agree": 1, "disagree": 0}, "mean_difference": 0.01, "mean_absolute_difference_as_percent_of_the_mean_size": 2.1, "mean_absolute_difference_in_changes_between_members_as_percent_of_their_mean_size": 0.0}}}]}